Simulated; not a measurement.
{"formula": "Bi2MnRhO8", "space_group": "Cmmm", "property": "plasma frequency and Fermi velocity", "method": {"name": "r²SCAN", "program": "The DFT code and BoltzTraP2 26.3.1", "known_error": "In our tests on 28 metals, its plasma frequencies missed the measured ones by 13% in the median and were mostly too high, most of all in the magnets Fe and FeSn, at 1.7 and 2.6 times the measured."}, "notes": ["BoltzTraP2 interpolated the bands from 330 irreducible k-points. The sums over the Fermi surface are at 300 K, without spin–orbit coupling. The plasma frequency is Drude's, unscreened. All electrons are taken to have one mean free path λ, which isn't calculated. Correlations that make electrons heavier are left out.", "These are the figures of the magnetic order that is given, and can change much with that order.", "The remaining notes are on the crystal's structure and ground state.", "Without a U, r²SCAN can turn an insulating oxide or halide with moments into a metal.", "r²SCAN can give a metal moments that are too large, or that the real one lacks, and can choose the wrong order."], "structure": {"cell": {"a": 6.71, "b": 6.684, "c": 6.482}, "sites": [["Bi", "4k", 0, 0, 0.248], ["Mn", "2b", 0.5, 0, 0], ["Rh", "2c", 0.5, 0, 0.5], ["O", "4g", 0.2128, 0, 0], ["O", "4h", 0.2046, 0, 0.5], ["O", "8n", 0, 0.323, 0.2383]], "relaxed_in": "r²SCAN", "starting_structure": "a calculated one from the Alexandria database"}, "values": {"plasma_frequency_eV": 2.35, "rms_fermi_velocity_1e5_m_per_s": 3.49, "resistivity_times_mean_free_path_1e-16_ohm_m2": 34.8, "lowest_plasma_frequency_eV": 1.7, "highest_plasma_frequency_eV": 3.27, "resistivity_times_mean_free_path_along_best_axis_1e-16_ohm_m2": 18.1, "resistivity_times_mean_free_path_along_worst_axis_1e-16_ohm_m2": 66.9}, "ground_state": {"method": "r²SCAN", "program": "dft", "energy_above_hull_meV_per_atom": 169, "magnetic_order": "antiferromagnetic"}, "notes_on_the_results": {"notes": ["The plasma frequency is 3.27 eV along a, 1.75 along c and 1.70 along b, with a root mean square of 2.35. On their own k-mesh, these sums have 0.21 states per eV and atom at the Fermi level.", "The resistivity times λ is 18.1 × 10⁻¹⁶ Ω m² along a, 62.5 along c and 66.9 along b, with a harmonic mean of 34.8."]}, "run_times": {"this_property": ["r²SCAN single point with band energies, 5 runs (24 atoms, 320 k-points, spin-polarised): from 21 s (bands at 54 k-points) to 83 s (bands at 320 k-points) on 16 vCPUs (AMD EPYC), summing to 4.3 min.", "BoltzTraP2, band interpolation and Boltzmann transport, 3 runs (24 atoms, 16 bands): from 5 s (54 irreducible k-points) to 8 s (330 irreducible k-points) on 4 vCPUs (AMD EPYC), summing to 18 s.", "Together these used 71 vCPU-minutes."]}}